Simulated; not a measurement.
{"formula": "EuCmZrVO6", "space_group": "Cm", "property": "band gap", "method": {"name": "HSE06, without phonons or spin–orbit coupling", "program": "our DFT code", "known_error": "In our tests on three rock-salt chalcogenides of divalent europium, HSE06's gap was 1 to 1.5 eV narrower than the measured one, and we have no test on its other compounds."}, "notes": ["The least direct gap is taken within one spin.", "With divalent europium this gap depends on the code: VASP's is usually about 0.3 eV narrower than our DFT code's.", "HSE06 can hold up moments and open a false gap in a compound that is really a metal, as many with one d electron or a mixed valence are.", "HSE06 with spin–orbit coupling isn't set up here for magnets.", "Coordinates of k are in the reciprocal axes of the conventional cell.", "The remaining notes are on the crystal's structure and ground state.", "Nearly all the compounds of Cm from which the hull is built are copies of like elements' compounds, so a missing competing phase is likelier than usual.", "r²SCAN can make the volume of a compound of divalent Eu 5% too small.", "r²SCAN+U can choose the wrong magnetic order, or give one to a crystal that really has none.", "With a U, an order of the d orbitals can distort a crystal far more than it really does."], "caution": "The crystal's structure or ground state is in some doubt; see the notes after the results.", "values": {"band_gap_eV": 0.84, "gap_type": "indirect, but nearly direct", "valence_top_at": "zone-boundary point k = (0.5, 0.5, 0)", "conduction_bottom_at": "Γ", "least_direct_gap_eV": 0.86, "least_direct_gap_at": "Γ", "band_gap_with_spin_orbit_eV": null, "sizes_of_the_largest_moments_within_atomic_spheres_μB": {"Eu": 6.7, "Cm": 6.4, "V": 1.55}}, "structure": {"cell": {"a": 9.774, "b": 5.624, "c": 5.646, "beta": 124.38}, "sites": [["Eu", "2a", 0, 0, 0], ["Cm", "2a", 0.4974, 0, 0.4586], ["Zr", "2a", 0.2481, 0, 0.7322], ["V", "2a", 0.7513, 0, 0.2347], ["O", "2a", 0.4985, 0, 0.8709], ["O", "2a", 0.9998, 0, 0.5776], ["O", "4b", 0.1916, 0.2612, 0.4294], ["O", "4b", 0.3075, 0.2457, 0.0566]], "relaxed_in": "r²SCAN+U (U = 1 eV on V)", "starting_structure": "a guess, made by putting other elements into another crystal's structure, with its cell estimated from like compounds, by learned potentials and a fit to DFT's volumes"}, "ground_state": {"method": "r²SCAN+U", "program": "our DFT code", "energy_above_hull_meV_per_atom": 35, "band_gap_eV": 0.0, "band_gap_with_spin_orbit_eV": 0.0, "magnetic_order": "ferrimagnetic"}, "notes_on_the_results": {"notes": ["Both edges belong to the majority spin.", "The structure was relaxed as a metal's, since r²SCAN+U leaves it no gap.", "The remaining notes are on the crystal's structure and ground state.", "The crystal's relaxation began in space group F-43m with 10 atoms in the primitive cell, and didn't keep that symmetry.", "r²SCAN puts europium's filled 4f states too high, which often closes a gap, and then makes its magnetic order unreliable. In that functional the crystal's electrons nearly fill whole bands, so the real one may well be a semiconductor.", "Spin–orbit coupling takes the ground state's density of states at the Fermi level from 0.21 to 0.43 per eV per atom."]}, "run_times": {"this_property": ["Our DFT code, HSE06 single point with band energies, 3 runs (10 atoms, 5×5×5 k-mesh, spin-polarised): from 5.5 min (bands at 5 k-points) to 11 min (bands at 7 k-points) on 16 vCPUs, summing to 25 min.", "Our DFT code, PBEsol+U single point, 2 runs (10 atoms, 3×3×3 k-mesh, spin-polarised): 15 to 26 s each on 4 vCPUs (Intel Xeon).", "Our DFT code, PBEsol+U search for the lowest filling of the orbitals (10 atoms, 3×3×3 k-mesh, spin-polarised, light settings): 1.7 min on 4 vCPUs (Intel Xeon).", "Together these used 6.8 vCPU-hours."]}}